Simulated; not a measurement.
{"formula": "LiGaO2", "space_group": "Pna2_1", "property": "the elastic constants, and the bulk, shear and Young's moduli, in a hybrid", "method": {"name": "small strains in a hybrid, starting from the crystal as relaxed in B3LYP", "program": "dft", "run_in": "B3LYP", "as_run": ["The DFT code strained the relaxed crystal in B3LYP. Its stresses are corrected for a coarse k-mesh by runs of r²SCAN."], "in_general": "The crystal is strained slightly along each independent direction, in the hybrid that relaxed it and its own magnetic order. Each cell's atoms are relaxed on a coarse k-mesh, and r²SCAN's change of stress on a fine one corrects for that, except in a magnetic or correlated insulator, or where a strain nearly closes r²SCAN's gap. The moduli are Hill's means at 0 K. The DFT code relaxes the crystal and each strained cell's atoms, and gives the stresses. Our own scripts combine them and fit the constants."}, "notes": ["The DFT code strained the relaxed crystal in B3LYP. Its stresses are corrected for a coarse k-mesh by runs of r²SCAN."], "values": {"bulk_modulus_in_GPa": 91, "shear_modulus_in_GPa": 53, "Young's_modulus_in_GPa": 134}, "structure": {"cell": {"a": 5.439, "b": 6.387, "c": 5.061}, "sites": [["Li", "4a", 0.0825, 0.1246, 0], ["Ga", "4a", 0.0827, 0.626, -0.0038], ["O", "4a", 0.0695, 0.6126, 0.6282], ["O", "4a", 0.0921, 0.1381, 0.6052]], "relaxed_in": "B3LYP", "starting_structure": "a measured one from the Crystallography Open Database"}, "notes_on_the_results": {"notes": ["Elastic constants in GPa (atoms relaxed under strains of about 1%, x along a and y in the plane of a and b): C₁₁ = 182, C₁₂ = 65.6, C₁₃ = 49.1, C₂₂ = 148, C₂₃ = 48.4, C₃₃ = 165, C₄₄ = 54.6, C₅₅ = 46.2, C₆₆ = 56.9.", "A polycrystal, by Hill's mean: bulk modulus 90.8 GPa, shear modulus 53.3 GPa, Young's modulus 134 GPa, Poisson's ratio 0.25.", "Held at the hybrid's lattice and not its own, and with its atoms relaxed, r²SCAN gives a bulk modulus of 85.1 GPa and a shear modulus of 50.5 GPa."]}, "run_times": {"this_calculation": ["r²SCAN relaxation in a fixed cell for the elastic constants, 7 runs (16 atoms, 120 k-points): from 11 s (4 steps) to 41 s (5 steps) on 16 vCPUs, summing to 3.3 min.", "B3LYP relaxation in a fixed cell for the elastic constants, 6 runs (16 atoms, 3×3×3 k-mesh): from 41 s (3 steps) to 90 s (4 steps) on 16 vCPUs, summing to 6.2 min.", "r²SCAN single point for the elastic constants, 12 runs (16 atoms): from 4 s (3×3×3 k-mesh) to 32 s (120 k-points) on 4 vCPUs, summing to 2.4 min.", "Together these used 2.7 vCPU-hours."]}}